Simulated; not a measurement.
{"formula": "KMnAs2O7", "space_group": "P-1", "property": "magnetic ground state among collinear orders", "method": {"name": "r²SCAN+U (U = 1.7 eV on Mn)", "program": "dft", "known_error": "On oxides and halides with a U in our tests, it told rightly whether a magnet has a net moment or is an antiferromagnet in 158 of 184, missed measured ordered moments by 0.3 μB on average, and gave an order to 10 of 11 that really have none. Its competing phases and elements may have used any of our builds. Put on one zero, their energies agreed within 0.13 meV per atom in nine of ten, but about one magnetic run in fifty ended in another state."}, "notes": ["The moments are spins alone, and a site's is that within a sphere whose radius is about 0.4 of its atom's shortest bond.", "In our tests on oxides, the gap in r²SCAN with a U missed measured ones by 0.5 eV on average, and was about as often too wide as too narrow."], "caution": "Some of these results are doubtful; see the notes after them.", "structure": {"cell": {"a": 6.228, "b": 6.315, "c": 8.572, "alpha": 96.5, "beta": 102.39, "gamma": 103.5}, "sites": [["K", "1a", 0, 0, 0], ["K", "1b", 0, 0, 0.5], ["Mn", "2i", 0.3819, 0.693, 0.2251], ["As", "2i", 0.166, 0.4714, 0.8051], ["As", "2i", 0.4819, 0.2441, 0.3333], ["O", "2i", 0.0972, 0.6952, 0.2811], ["O", "2i", 0.2024, 0.6533, 0.9679], ["O", "2i", 0.2296, 0.6193, 0.6483], ["O", "2i", 0.3208, 0.3799, 0.2192], ["O", "2i", 0.3229, 0.2859, 0.8189], ["O", "2i", 0.429, 1.0016, 0.2116], ["O", "2i", 0.4355, 0.2332, 0.5149]], "relaxed_in": "r²SCAN+U (U = 1.7 eV on Mn)", "starting_structure": "a guess, made by putting other elements into another crystal's structure, and relaxing or resizing it with learned potentials"}, "values": {"magnetic_order": "antiferromagnetic", "kind_of_order_is_decided_in_this_method": true, "net_moment_μB_per_formula_unit": 0.0, "site_moments_μB": {"Mn": [3.36, -3.36]}, "list_of_orders": [{"order": "the ground state's order (spins opposed in all of the Mn–Mn pairs at 5.00 Å, all at 5.30 Å, all at 5.44 Å and all at 5.62 Å)", "energy_meV_per_magnetic_atom": -4.3}, {"order": "spins opposed in none of the Mn–Mn pairs at 5.00 Å, none at 5.30 Å, all at 5.44 Å and all at 5.62 Å", "energy_meV_per_magnetic_atom": -3.1}, {"order": "spins opposed in all of the Mn–Mn pairs at 5.00 Å, all at 5.30 Å, none at 5.44 Å and none at 5.62 Å", "energy_meV_per_magnetic_atom": -1.2}, {"order": "spins opposed in none of the Mn–Mn pairs at 5.00 Å, all at 5.30 Å, all at 5.44 Å and all at 5.62 Å", "energy_meV_per_magnetic_atom": -1.2}, {"order": "parallel spins", "energy_meV_per_magnetic_atom": 0}]}, "ground_state": {"method": "r²SCAN+U", "program": "dft", "energy_above_hull_meV_per_atom": 0}, "notes_on_the_results": {"notes": ["By their coarse meshes of k-points, the list's energies can be several meV off.", "Spins are opposed in all of the Mn–Mn pairs at 5.00 Å and in all at 5.30 Å. The spins form alternating (001) layers, 3.7 to 4.5 Å apart.", "This is the lowest state found from 16 collinear starts. The list's distances and energies, per Mn, are from rougher runs with fewer k-points, on the structure relaxed from parallel spins. With the full k-points, and relaxed only where that promised a gain, this state lies 4.2 meV per Mn below parallel spins. Relaxing this order promised next to no gain, so its structure is the one to which the parallel start relaxed. The list leaves out further states, from −0.7 up.", "The electrons with a U may settle in several states, and this is the lowest that a search found in this cell."]}}